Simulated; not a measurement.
{"formula": "Cs3RbCd2Sn2", "space_group": "Pm", "property": "spin–orbit splittings at the band edges", "method": {"name": "r²SCAN with spin–orbit coupling", "program": "dft", "known_error": "In our tests on 11 semiconductors with no atom heavier than tellurium, r²SCAN's split-off energies were typically 5% under the measured ones (in Carrier and Wei, arXiv:cond-mat/0403409), while its gaps are usually too narrow, and its spin splittings have had only one test against measurement (Sakano et al., arXiv:1205.3005)."}, "notes": ["The bands, and so the gap, were made self-consistent with spin–orbit coupling, with no atom moved."], "caution": "The crystal's structure or ground state is in some doubt; see the notes after the results.", "values": {"r²SCAN_gap_without_the_coupling_eV": 0.49, "r²SCAN_gap_with_the_coupling_eV": 0.49, "valence_top_at": "Γ", "conduction_bottom_at": "Γ", "valence_spin_splitting_meV": 3, "valence_spin_splitting_coefficient_α_eV_Å": 0.08, "conduction_spin_splitting_meV": 0, "conduction_spin_splitting_coefficient_α_eV_Å": 0.08}, "structure": {"cell": {"a": 7.262, "b": 6.952, "c": 7.577, "beta": 107.23}, "sites": [["Cs", "1a", 0, 0, 0], ["Cs", "1a", 0.345, 0, 0.6722], ["Cs", "1b", 0.0641, 0.5, 0.3619], ["Rb", "1b", 0.7245, 0.5, 0.6925], ["Cd", "2c", 0.5315, 0.249, 0.1864], ["Sn", "1a", 0.7741, 0, 0.4346], ["Sn", "1b", 0.3028, 0.5, 0.9288]], "relaxed_in": "r²SCAN", "starting_structure": "a calculated one from the Open Quantum Materials Database"}, "ground_state": {"method": "r²SCAN", "program": "dft", "energy_above_hull_meV_per_atom": 2, "magnetic_order": "none"}, "notes_on_the_results": {"notes": ["Without the coupling, neither edge is a threefold level that lies clear of the other bands, so no split-off energy is given.", "Spins at the valence edge: the band's two branches lie 3.3 meV apart. The edge lies 0.038 Å⁻¹ from Γ, where time reversal makes them meet, and under 1 meV higher than the band there. Near Γ they part by 2αk, with a linear coefficient α of 0.08 eV Å roughly along [2 0 3], under 0.05 along [0 1 0], and next to nothing at right angles to both. The spins mix Rashba's pattern with Dresselhaus's. Their component along any one axis makes up at most 75% of their squared length, with each direction of k weighted by its splitting squared. Rashba's pattern makes up 20% of the spins' squared length, with the same weights.", "Spins at the conduction edge: the band's two branches lie within 1 meV of each other. Near Γ they part by 2αk, with a linear coefficient α of 0.08 eV Å roughly across [1 0 1] and next to nothing along it. The spins circle round the point at right angles to k, in Rashba's pattern. Their component along any one axis makes up at most 58% of their squared length, with each direction of k weighted by its splitting squared. Rashba's pattern makes up 99% of the spins' squared length, with the same weights.", "The remaining notes are on the crystal's structure and ground state.", "In r²SCAN, a gap as narrow as this crystal's is often half the real one, or less."]}, "run_times": {"this_property": ["r²SCAN+SOC single point with band energies (8 atoms, 40 k-points, with a search for the band edges over many further k-points): 62 s on 16 vCPUs (Intel Xeon)."]}}